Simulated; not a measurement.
{"formula": "Mg3Pd2Pt2", "space_group": "C2/m", "property": "Bader charges", "method": {"name": "r²SCAN, with Bader's analysis of the density", "program": "our DFT code", "known_error": "In our tests on over 100 crystals, our DFT code's and VASP's mean charges of an element differed by 0.01 e in the median, and by about 0.3 e at most, in perchlorates, where our DFT code's match a calculation with all the electrons."}, "notes": ["A Bader charge is not an oxidation state: in a salt it's usually smaller, and in an alloy it also counts how the atoms share the space.", "Our own script averages the atoms' charges, and gives any maximum of the density on a bond between two like atoms of a non-metal or metalloid to those atoms.", "Electrons between the atoms, as in an electride, count as an atom's unless the density has a maximum there.", "The values leave out spin–orbit coupling."], "values": {"mean_charges_e": {"Mg": 1.6, "Pd": -1.1, "Pt": -1.3}, "mean_basin_volumes_Å3": {"Mg": 5.3, "Pd": 22.4, "Pt": 24.1}}, "structure": {"cell": {"a": 7.65, "b": 4.396, "c": 6.953, "beta": 111.19}, "sites": [["Mg", "2a", 0, 0, 0], ["Mg", "4i", 0.4264, 0, 0.2809], ["Pd", "4i", 0.2854, 0, 0.8556], ["Pt", "4i", 0.1361, 0, 0.4093]], "relaxed_in": "r²SCAN", "starting_structure": "a calculated one from the Alexandria database"}, "ground_state": {"method": "r²SCAN", "program": "our DFT code", "energy_above_hull_meV_per_atom": 112, "magnetic_order": "none"}, "notes_on_the_results": {"notes": ["The remaining notes are on the crystal's structure and ground state.", "The crystal's structure is within 0.1 Å of space group R-3m."]}, "run_times": {"this_property": ["Our DFT code, r²SCAN single point with Bader charges (7 atoms, 847 k-points): 6 s on 16 vCPUs (AMD EPYC)."]}}